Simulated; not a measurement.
{"formula": "V4O3F5", "space_group": "Cm", "property": "magnetic ordering temperature, exchange couplings and magnons", "method": {"name": "r²SCAN+U (U = 1 eV on V) fit to collinear orders' energies, with a classical Monte Carlo", "program": "The DFT code and UppASD 6.0.2", "known_error": "On oxides and fluorides with a U it was mostly too low, and came within a quarter of the measured ordering temperature for 7 of 9 in our first test but only 1 of 11 in a second, where it gave 0.1 to 2 times the measured one, and it was far too high for a ferromagnetic iodide."}, "notes": ["The couplings are from the energies of collinear orders, with the relaxed crystal held. 24 runs were made, in cells of up to 24 atoms. The k-meshes have 72 to 125 points.", "The Curie–Weiss temperature is much rougher than an ordering temperature, and can have the wrong sign where couplings compete.", "A coupling's neighbours are the number of such pairs that an atom of its first site has, on average.", "With a U the couplings and magnons may still be too strong. Classical spins order too low, which can hide that in the temperature.", "An element's sites are numbered as they come in the structure.", "The remaining notes are on the crystal's structure and ground state.", "In our tests on five chlorides and bromides, the gap in r²SCAN with a U was up to 1.5 eV too narrow. We have tested no fluoride, whose gap may be several eV too narrow.", "r²SCAN+U can choose the wrong magnetic order, or give one to a crystal that really has none.", "With a U, an order of the d orbitals can distort a crystal far more than it really does."], "caution": "Some of these results are doubtful; see the notes after them.", "structure": {"cell": {"a": 8.885, "b": 6.852, "c": 6.122, "beta": 133.39}, "sites": [["V", "2a", 0, 0, 0], ["V", "2a", 0.0099, 0, 0.5414], ["V", "2a", 0.4678, 0, 0.7304], ["V", "2a", 0.5029, 0, 0.2631], ["O", "2a", 0.1753, 0, 0.4373], ["O", "2a", 0.209, 0, 0.9659], ["O", "2a", 0.7957, 0, 0.5465], ["F", "2a", 0.7871, 0, 0.0548], ["F", "4b", 0.4919, 0.197, 0.0008], ["F", "4b", 0.498, 0.1965, 0.5123]], "relaxed_in": "r²SCAN+U (U = 1 eV on V)", "starting_structure": "a calculated one from the Alexandria database"}, "values": {"curie_temperature_K": 150, "mean_field_temperature_K": 765, "curie_weiss_temperature_K": 732, "model_keeps_the_order": true, "magnon_bandwidth_meV": 333, "mean_spins_with_what_they_induce_μB": {"V4": 2.1, "V3": 2.5, "V2": 1.9, "V1": 2.5}, "chief_couplings": [{"pair": "V2–V1", "distance_Å": 2.87, "neighbours": 1, "J_meV": 44.2}, {"pair": "V2–V1", "distance_Å": 3.25, "neighbours": 1, "J_meV": 17.2}, {"pair": "V4–V3", "distance_Å": 3.06, "neighbours": 1, "J_meV": -17.5}, {"pair": "V4–V3", "distance_Å": 3.08, "neighbours": 1, "J_meV": -8.8}, {"pair": "V3–V2", "distance_Å": 3.38, "neighbours": 1, "J_meV": 44.2}, {"pair": "V3–V2", "distance_Å": 3.87, "neighbours": 1, "J_meV": -11.2}, {"pair": "V3–V1", "distance_Å": 3.43, "neighbours": 1, "J_meV": 139.7}, {"pair": "V3–V1", "distance_Å": 3.79, "neighbours": 1, "J_meV": 12.2}, {"pair": "V4–V2", "distance_Å": 3.48, "neighbours": 1, "J_meV": 35.6}, {"pair": "V4–V2", "distance_Å": 3.56, "neighbours": 1, "J_meV": 32.7}, {"pair": "V4–V1", "distance_Å": 3.53, "neighbours": 1, "J_meV": 40.1}, {"pair": "V4–V1", "distance_Å": 3.56, "neighbours": 1, "J_meV": 36.6}]}, "ground_state": {"method": "r²SCAN+U", "program": "dft", "energy_above_hull_meV_per_atom": 39, "magnetic_order": "ferromagnetic"}, "notes_on_the_results": {"notes": ["They are fitted to E = −Σ J e·e over pairs of unit vectors, so a positive J favours parallel spins. There are 16 couplings, out to 3.9 Å, which take in those of longer bonds. Of the couplings, 4 are too small to tell from none, and taken as none. The fit misses the energies by 2.8 meV per spin, where those energies span 170 meV per spin. So large a misfit could hide weak couplings that matter, so the results are rough.", "All of one atom's couplings add up to: V4 +119, V3 +159, V2 +163, V1 +290 meV.", "In the model this order is stable against every small turn, so no spiral, canting or other order lies lower.", "In one direction its order has next to no stiffness, since its layers or chains are hardly coupled or since couplings cancel, and a lone layer or chain of such spins never quite orders. So the Monte Carlo's figure is only an estimate: the temperature at which the order spreads across the finite sample that was simulated, or across one of its layers. Whether and where the real crystal orders would depend on its anisotropy and on quantum fluctuations, which are left out.", "The magnons are from linear spin-wave theory without anisotropy, and some spins twist almost freely, at least in one direction, so no stiffness is given for the long waves.", "With the same couplings, quantum spins that all had one S would have mean-field and Curie–Weiss temperatures (S + 1)/S times as large as these classical ones. But the model's moments differ in size, and if the real spins do too, no such factor holds.", "The remaining notes are on the crystal's structure and ground state.", "The crystal's relaxation began in space group Imm2 with 12 atoms in the primitive cell, and didn't keep that symmetry."]}, "run_times": {"this_property": ["r²SCAN+U single point, 8 runs (12 atoms, 5×5×5 k-mesh, spin-polarised): 28 s to 2.0 min each on 4 vCPUs (AMD EPYC), summing to 6.0 min.", "r²SCAN+U single point, 16 runs (24 atoms, spin-polarised): from 15 s (75 k-points) to 22 s (72 k-points) on 16 vCPUs (AMD EPYC), summing to 4.9 min.", "UppASD, classical Heisenberg Monte Carlo temperature scan with the model's ground state and spin waves (4 spins and 12 couplings per cell, supercells of some thousands of spins): 36 s on 16 vCPUs (AMD EPYC).", "Together these used 1.9 vCPU-hours."]}}